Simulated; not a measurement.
{"fragment": "Ti(HN(CH3)2)(NH2)", "formula": "TiC2H9N2", "face": "TiN(100)", "about": "Part of a network of reactions for the thermal atomic layer deposition of TiN on itself. The slab was cut from the crystal at rev-vdW-DF2's lattice (a = 4.230 Å), and is 6.4 Å thick, with its lowest 50% of atoms held and N and Ti outermost. In rev-vdW-DF2 it had the lowest surface energy of 6 endings with the film's own formula, of 6 low-index faces that aren't polar, each in its smallest cell. In rev-vdW-DF2's tests of this slab with Cl, CO and an adatom, a finer k-mesh than the energies' moved an energy of adsorption by up to 0.03 eV (1.4%), a wider cell (where the site was the same) by 0.010 eV (0.5%), and more held layers by 0.12 eV (6.2%), where the percentages are of those energies' mean size. Its low work function can bring the program's warning of density in the vacuum, but 7.5 Å more vacuum moved the energies of NH₃, NH₂ and Br by under 0.001 eV (0.1% of their binding). Vibrations are taken on a rigid slab, so by the reduced mass the stretch of a bond to one of its N, other than H's, can be a quarter or more too low.", "method": "Plane-wave PAW DFT. rev-vdW-DF2 made the structures and vibrations, from starts that learned potentials proposed, and r²SCAN+rVV10, optB88-vdW and RPBE are single points on those structures. optB88-vdW is close kin to rev-vdW-DF2, so their agreement shows little, and RPBE has no dispersion, so it binds large fragments too weakly. A star marks what is adsorbed. Each fragment is alone in its cell on a clean face, where a film that grows is crowded and rough. Energies are electronic, with no zero-point energy unless they say so. The slab is Ti48N48, with its lowest 48 atoms held, in a cell of 1.07 nm² by 25 Å, with a dipole correction. Its k-mesh is 2×2 shifted for structures and 3×3 for energies, which are extrapolated from a Gaussian smearing of 0.2 eV. Each energy had a search for lower electronic states. rev-vdW-DF2's also tested for a magnet, and the other methods have spin only where it found one. Free molecules and solids were relaxed in rev-vdW-DF2 too, in cells and meshes of their own, and each method has one cutoff for them and the slab. Atoms count as bonded within 1.22 times the sum of their covalent radii plus 0.1 Å, and hollows of different stacking aren't told apart. Wavenumbers are with the slab held still, so by the reduced mass the stretch of a bond to one of its atoms is too low, by up to about half where that atom is much the lighter.", "search": "The learned potential PET-MAD relaxed 112 starts, which were made by docking it at random sites. It then tried 96 changes to the lowest. Another learned potential relaxed 144 more starts. DFT relaxed 5 of the proposed structures.", "known_errors": ["Against 9 binding energies of H, O and small molecules on Ru, Rh and Ir, derived from measurements, the mean absolute error was 0.33 eV (29% of the mean size) in rev-vdW-DF2, 0.49 (43%) in r²SCAN+rVV10, 0.33 (29%) in optB88-vdW and 0.29 (25%) in RPBE. In rev-vdW-DF2, all of them were too strong. RPBE's error is mostly that of NH₃ and two alkanes, which it binds too weakly or not at all. In rev-vdW-DF2, 7 differences between them of over 0.2 eV (0.61 on average) were 25% off, and 100% had the right sign. So rev-vdW-DF2 missed our pass mark (0.2 eV and 25%, with differences under 50% off and 85% right in sign). Trends between faces are barely tested. No measured case had a halogen, a precursor or a large ligand, or was on Mo or a compound.", "In all 26 whole reactions that were checked against tabulated enthalpies (of metal halides, carbonyls and RuO₄), all four methods put the way from the gaseous precursor to the film too far uphill, by a mean 1.6 to 1.9 eV a molecule (47% to 57% of the mean size). Their spread doesn't show this error, and how it's shared among the steps is unknown.", "A random 75 early fragments were searched again, about three times as hard and from another seed. In rev-vdW-DF2 that found a state over 0.1 eV lower (3% of a mean formation energy) in 6 of them, by at most 0.8 eV. The larger ones among them had had about 50 to 65 starts on PET-MAD, where later ones have 112."], "formation_energy_eV": {"reaction": "Ti(solid) + 2 CH4(g) + 2 NH3(g) → Ti(HN(CH3)2)(NH2)* + 2.5 H2(g)", "rev-vdW-DF2": 0.87, "r²SCAN+rVV10": 0.98, "optB88-vdW": 0.66, "RPBE": 2.5, "range": "1.84 eV, 147% of their mean size (0.32 eV without RPBE)", "signs": "agree"}, "in_rev-vdW-DF2": {"bonded": "Ti to 1 N and 4 Ti; N to 1 Ti", "bonds_to_the_slab_Å": {"Ti1–N(s)": [1.89], "Ti1–Ti(s)": [2.8, 2.92, 3.02, 3.11], "N12–Ti(s)": [2.25]}, "own_bonds_Å": {"Ti1–N6": 2.23, "C2–N6": 1.48, "N6–C8": 1.48, "Ti1–N12": 2.01}, "bader_charge_e": 0.45, "bader_charges_e": {"Ti1": 1.13, "C2": 0.29, "N6": -1.08, "C8": 0.3, "N12": -1.3}, "work_function_eV": {"clean": 3.17, "with_it": 2.3}, "d_band_centre_of_the_bonded_atoms_when_clean_eV": 0.79, "largest_move_of_a_slab_atom_Å": 0.14, "wavenumbers_cm-1": "45 64 66 92 113 126 146 167 205 229 282 327 352 424 444 536 550 570 864 969 999 1049 1096 1185 1213 1380 1411 1414 1428 1439 1443 1452 1454 2906 2907 2979 2986 3007 3019 3122 3333 3423", "poses_and_their_eV_above_it_on_the_structures_mesh": [["Ti to 1 N and 4 Ti; N to 1 Ti", 0.0], ["Ti to 1 N and 4 Ti; N to 1 Ti", 0.02], ["Ti to 1 N and 4 Ti; N to 1 Ti", 0.08]], "structure_Å": "Ti1 0.00 0.00 1.88; C2 1.60 -1.53 4.02; H3 1.04 -2.34 3.54; H4 2.53 -1.93 4.44; H5 0.99 -1.11 4.84; N6 1.86 -0.48 3.01; H7 2.36 -0.92 2.21; C8 2.70 0.61 3.56; H9 2.95 1.32 2.75; H10 3.64 0.21 3.99; H11 2.15 1.15 4.33; N12 -1.97 -0.20 2.20; H13 -2.33 -1.09 2.58; H14 -2.53 0.57 2.58; Ti(s) -0.45 2.37 -0.08; Ti(s) -2.19 -0.20 -0.03; Ti(s) 0.37 -1.95 -0.09; Ti(s) 2.11 0.68 -0.16; N(s) -0.02 0.22 0.00"}, "run_times": ["a search for a fragment's poses with the learned potential PET-MAD (110 atoms): 1,243 s on 16 vCPUs (Intel Xeon).", "relaxations with a learned potential, and not DFT (110 atoms): 17 s on one shared H100.", "rev-vdW-DF2 relaxation of a slab, 6 runs (96 to 110 atoms): 72 to 836 s each on 16 vCPUs (AMD EPYC, Intel Xeon).", "rev-vdW-DF2 single point on a slab, with a search for lower electronic states, 3 runs (96 to 110 atoms): 53 to 389 s each on 16 vCPUs (AMD EPYC, Intel Xeon).", "r²SCAN+rVV10 single point on a slab, with a search for lower electronic states, 2 runs (96 to 110 atoms): 141 to 235 s each on 16 vCPUs (AMD EPYC).", "optB88-vdW single point on a slab, with a search for lower electronic states, 2 runs (96 to 110 atoms): 53 to 259 s each on 16 vCPUs (AMD EPYC, Intel Xeon).", "RPBE single point on a slab, with a search for lower electronic states, 2 runs (96 to 110 atoms): 125 to 268 s each on 16 vCPUs (Intel Xeon).", "rev-vdW-DF2 force constants of an adsorbate by finite differences in the DFT code, 3 runs (110 atoms): 1,287 to 1,904 s each on 16 vCPUs (Intel Xeon)."]}